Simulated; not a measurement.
{"formula": "FeV3O8", "space_group": "Cm", "property": "band gap and magnetic moments under pressure", "method": {"name": "r²SCAN+U (U = 2.5 eV on Fe and 1 eV on V), from cells of slightly less and more volume with the shape and atoms relaxed, at 0 K", "program": "dft", "known_error": "In our tests of r²SCAN on nine mostly stiff crystals without moments, the gap's dE/d ln V was on average 1.0 eV from the measured one and its dE/dP 7 meV per GPa, though a soft crystal's error per GPa can be many times that, and those tests say nothing of a magnet's slopes."}, "notes": ["The remaining notes are on the crystal's structure and ground state.", "In our tests on oxides, the gap in r²SCAN with a U missed measured ones by 0.5 eV on average, and was about as often too wide as too narrow.", "r²SCAN+U can choose the wrong magnetic order, or give one to a crystal that really has none."], "caution": "The crystal's structure or ground state is in some doubt; see the notes after the results.", "structure": {"cell": {"a": 11.943, "b": 3.742, "c": 6.453, "beta": 106.49}, "sites": [["Fe", "2a", 0, 0, 0], ["V", "2a", 0.1088, 0, 0.5807], ["V", "2a", 0.303, 0, 0.0138], ["V", "2a", 0.4109, 0, 0.5895], ["O", "2a", 0.0773, 0, 0.3173], ["O", "2a", 0.1552, 0, 0.9489], ["O", "2a", 0.2607, 0, 0.6668], ["O", "2a", 0.3491, 0, 0.3227], ["O", "2a", 0.4611, 0, 0.9414], ["O", "2a", 0.5773, 0, 0.6117], ["O", "2a", 0.8397, 0, 0.0186], ["O", "2a", 0.9522, 0, 0.6481]], "relaxed_in": "r²SCAN+U (U = 2.5 eV on Fe and 1 eV on V)", "starting_structure": "a calculated one from the Alexandria database"}, "values": {"gap_slope_with_pressure_meV_per_GPa": -16.5, "gap_slope_with_log_volume_eV": 2.54, "least_direct_gap_slope_with_log_volume_eV": 2.74, "log_moment_slope_with_log_volume": 0.13, "hydrostatic_bulk_modulus_GPa": 154}, "ground_state": {"method": "r²SCAN+U", "program": "dft", "energy_above_hull_meV_per_atom": 25, "band_gap_eV": 0.86, "magnetic_order": "antiferromagnetic"}, "notes_on_the_results": {"notes": ["With 2% less and more volume (steps of 0.02 in ln V), and the shape and atoms relaxed, in the same magnetic order, the pressure changes by +3.27 and −2.88 GPa, which is a bulk modulus of 154 GPa. Each 1% of volume changes a by 0.37%, b by 0.25% and c by 0.40%, and the angles too.", "The r²SCAN+U gap changes by −50 meV when squeezed and by +52 meV when stretched, so dE/d ln V is 2.54 eV and dE/dP is −16.5 meV per GPa.", "The least direct gap changes by −51 meV when squeezed and by +58 meV when stretched, so its dE/d ln V is 2.74 eV and its dE/dP is −17.8 meV per GPa.", "The integral of the spin density's size, which is 0.59 μB per atom, changes by −0.26% when squeezed and by +0.26% when stretched, so d ln m/d ln V is 0.13.", "The remaining notes are on the crystal's structure and ground state.", "Another structure of this formula, one from Alexandria in space group P-1, lies 6 meV per atom below the crystal.", "In its magnetic order, a distortion shifts atoms by up to 0.01 Å, which is averaged out in the structure that is given."]}, "run_times": {"this_property": ["r²SCAN+U relaxation in a fixed cell, 9 runs (24 atoms, 150 k-points, spin-polarised): from 93 s (4 steps) to 2.9 min (6 steps) on 16 vCPUs (AMD EPYC), summing to 20 min.", "r²SCAN+U single point with band energies, 3 runs (24 atoms, 150 k-points, spin-polarised): from 44 s (bands at 39 k-points) to 86 s (bands at 71 k-points) on 16 vCPUs (AMD EPYC), summing to 3.1 min.", "Together these used 6.2 vCPU-hours."]}}